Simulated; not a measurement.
{"formula": "Rh2Pt6Zn", "space_group": "C2/m", "property": "electric field gradients and quadrupole couplings", "method": {"name": "r²SCAN", "program": "dft", "known_error": "These runs use the DFT code's usual PAW data, as the ground state did."}, "notes": ["The gradients are for atoms at rest. Vzz is the tensor's principal value of largest size. A coupling is the size of eQVzz/h, for the isotope's tabulated quadrupole moment Q (Stone, IAEA, INDC(NDS)-0833, 2021). A site's number counts its element's sites in the structure's order.", "Spin–orbit coupling is left out, which can move the gradients at and beside Pt. In our tests it moved some heavy elements' by next to nothing, and Bi's in Bi₂Se₃ by over half.", "The gradients are those of the magnetic state, whose order, uneven filling of the orbitals or slight distortion can give a site a gradient or an asymmetry that the structure's symmetry forbids. Where it makes a site's atoms differ, the largest is given. An NQR line leaves out the hyperfine field of that order, which would split it.", "The remaining notes are on the crystal's structure and ground state.", "The magnetic orders were compared without spin–orbit coupling, which is strong on Rh, and can change which is lowest.", "r²SCAN can give a metal moments that are too large, or that the real one lacks, and can choose the wrong order."], "caution": "Some of these results are doubtful; see the notes after them.", "values": {"sites": {"Rh": {"Vzz_1e21_V_per_m2": -0.17, "asymmetry": 0.33}, "Pt1": {"Vzz_1e21_V_per_m2": 2.36, "asymmetry": 0.75, "Vzz_axis": "along its bonds to Pt and Rh"}, "Pt2": {"Vzz_1e21_V_per_m2": 3.13, "asymmetry": 0.49, "Vzz_axis": "at 52° to its shortest bond (to Rh)"}, "Pt3": {"Vzz_1e21_V_per_m2": -3.45, "asymmetry": 0.68, "Vzz_axis": "towards a neighbouring Pt"}, "Zn": {"Vzz_1e21_V_per_m2": -1.0, "asymmetry": 0.39, "isotope": "67Zn", "quadrupole_coupling_size_MHz": 2.94, "highest_NQR_line_MHz": 0.859}}}, "structure": {"cell": {"a": 8.717, "b": 3.884, "c": 8.273, "beta": 108.28}, "sites": [["Rh", "4i", 0.3343, 0, 0.7795], ["Pt", "4i", 0.0012, 0, 0.6763], ["Pt", "4i", 0.3322, 0, 0.1069], ["Pt", "4i", 0.3343, 0, 0.4457], ["Zn", "2a", 0, 0, 0]], "relaxed_in": "r²SCAN", "starting_structure": "a calculated one from the Alexandria database"}, "ground_state": {"method": "r²SCAN", "program": "dft", "energy_above_hull_meV_per_atom": 37, "magnetic_order": "ferromagnetic"}, "notes_on_the_results": {"notes": ["By Löwdin's projections in the DFT code, Pt1's d orbitals hold 8.95 electrons, and dxy + dx²−y² − (dxz + dyz)/2 − dz² is +0.06, with z along the axis of Vzz; Pt2's d orbitals hold 9.00 electrons, and dxy + dx²−y² − (dxz + dyz)/2 − dz² is −0.09, with z along the axis of Vzz; Pt3's d orbitals hold 8.95 electrons, and dxy + dx²−y² − (dxz + dyz)/2 − dz² is −0.02, with z along the axis of Vzz. These counts move charge from anions to cations, so they compare only between sites with like neighbours, and to about 0.03 electron. A positive imbalance makes Vzz more positive, but uneven p orbitals, which aren't counted, often outweigh it.", "The gradient at Pt1, Pt2 and Pt3 is what is left of large parts that cancel.", "At Rh and Zn, a coarser mesh of k-points may change the gradient by up to a quarter, or by 0.04 × 10²¹ V/m² where it is small.", "We haven't compared a gradient at Pt1, Pt2 and Pt3 with measurement, so the known error doesn't cover it."]}, "run_times": {"this_property": ["r²SCAN single point with electric field gradients (9 atoms, 3,456 k-points, spin-polarised): 7.2 min on 16 vCPUs (Intel Xeon).", "r²SCAN single point with electric field gradients on a coarser k-mesh as a check (9 atoms, 1,512 k-points, spin-polarised): 3.0 min on 16 vCPUs (Intel Xeon).", "r²SCAN single point (9 atoms, 784 k-points, spin-polarised): 93 s on 16 vCPUs (Intel Xeon).", "Together these used 3.1 vCPU-hours."]}}